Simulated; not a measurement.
{"fragment": "CH3N(CH2)CH2O", "formula": "C3H7NO", "face": "Cu(111)", "about": "Part of a network of reactions for the thermal atomic layer deposition of Cu on itself. The slab was cut from the crystal at rev-vdW-DF2's lattice (a = 3.608 Å), and is 6.2 Å thick, with its lowest 50% of atoms held. In rev-vdW-DF2's tests of this slab with Cl, CO and an adatom, a finer k-mesh than the energies' moved an energy of adsorption by up to 0.02 eV (1.4%), a wider cell (where the site was the same) by 0.03 eV (2.2%), and more held layers by 0.04 eV (3.0%), where the percentages are of those energies' mean size.", "method": "Plane-wave PAW DFT. rev-vdW-DF2 made the structures and vibrations, from starts that learned potentials proposed, and r²SCAN+rVV10, optB88-vdW and RPBE are single points on those structures. optB88-vdW is close kin to rev-vdW-DF2, so their agreement shows little, and RPBE has no dispersion, so it binds large fragments too weakly. A star marks what is adsorbed. Each fragment is alone in its cell on a clean face, where a film that grows is crowded and rough. Energies are electronic, with no zero-point energy unless they say so. The slab is Cu64, with its lowest 32 atoms held, in a cell of 0.90 nm² by 22.5 Å, with a dipole correction. Its k-mesh is 2×2 shifted for structures and 4×4 shifted for energies, which are extrapolated from a Gaussian smearing of 0.2 eV. Each energy had a search for lower electronic states. rev-vdW-DF2's also tested for a magnet, and the other methods have spin only where it found one. Free molecules and solids were relaxed in rev-vdW-DF2 too, in cells and meshes of their own, and each method has one cutoff for them and the slab. Atoms count as bonded within 1.22 times the sum of their covalent radii plus 0.1 Å, and hollows of different stacking aren't told apart. Wavenumbers are with the slab held still, so by the reduced mass the stretch of a bond to one of its atoms is too low, by up to about half where that atom is much the lighter.", "search": "The learned potential PET-MAD relaxed 112 starts, which were made by docking it at random sites. It then tried 96 changes to the lowest. Another learned potential relaxed 144 more starts. DFT relaxed 5 of the proposed structures.", "known_errors": ["Against 9 binding energies of H, O and small molecules on Ru, Rh and Ir, derived from measurements, the mean absolute error was 0.33 eV (29% of the mean size) in rev-vdW-DF2, 0.49 (43%) in r²SCAN+rVV10, 0.33 (29%) in optB88-vdW and 0.29 (25%) in RPBE. In rev-vdW-DF2, all of them were too strong. RPBE's error is mostly that of NH₃ and two alkanes, which it binds too weakly or not at all. In rev-vdW-DF2, 7 differences between them of over 0.2 eV (0.61 on average) were 25% off, and 100% had the right sign. So rev-vdW-DF2 missed our pass mark (0.2 eV and 25%, with differences under 50% off and 85% right in sign). Trends between faces are barely tested. No measured case had a halogen, a precursor or a large ligand, or was on Mo or a compound.", "A random 75 early fragments were searched again, about three times as hard and from another seed. In rev-vdW-DF2 that found a state over 0.1 eV lower (3% of a mean formation energy) in 6 of them, by at most 0.8 eV. The larger ones among them had had about 50 to 65 starts on PET-MAD, where later ones have 112."], "first_starts_that_became_something_else_on_PET-MAD": {"CH3N(CH2)CHO* + H*": 9, "cyclo[CH2N(CH3)CH2O]*": 1}, "formation_energy_eV": {"reaction": "3 CH4(g) + NH3(g) + H2O(g) → CH3N(CH2)CH2O* + 5 H2(g)", "rev-vdW-DF2": 3.63, "r²SCAN+rVV10": 3.75, "optB88-vdW": 3.48, "RPBE": 5.53, "range": "2.05 eV, 50% of their mean size (0.27 eV without RPBE)", "signs": "agree"}, "in_rev-vdW-DF2": {"bonded": "C to 1 Cu; O to 3 Cu", "bonds_to_the_slab_Å": {"C1–Cu(s)": [2.13], "O12–Cu(s)": [2.02, 2.03, 2.1]}, "own_bonds_Å": {"C1–N4": 1.4, "N4–C5": 1.45, "N4–C9": 1.44, "C9–O12": 1.44}, "bader_charge_e": -0.53, "bader_charges_e": {"C1": 0.25, "N4": -1.03, "C5": 0.33, "C9": 0.81, "O12": -1.07}, "work_function_eV": {"clean": 5.02, "with_it": 3.95}, "d_band_centre_of_the_bonded_atoms_when_clean_eV": -2.44, "largest_move_of_a_slab_atom_Å": 0.22, "wavenumbers_cm-1": "74 80 96 152 166 237 268 287 368 407 445 556 641 801 834 932 1021 1057 1075 1080 1194 1285 1336 1338 1385 1410 1415 1424 1451 2664 2913 2970 2978 2988 3040 3076", "poses_and_their_eV_above_it_on_the_structures_mesh": [["C to 1 Cu; O to 3 Cu", 0.0], ["C to 1 Cu; N to 1 Cu; O to 2 Cu", 0.02], ["C to 1 Cu; N to 1 Cu; O to 2 Cu", 0.06]], "structure_Å": "C1 0.00 0.00 2.32; H2 0.46 0.99 2.44; H3 0.65 -0.81 2.65; N4 -1.27 -0.06 2.91; C5 -1.85 -1.37 3.11; H6 -2.13 -1.85 2.13; H7 -1.13 -2.03 3.60; H8 -2.76 -1.29 3.72; C9 -2.16 1.05 2.71; H10 -1.64 1.98 3.00; H11 -3.05 0.90 3.35; O12 -2.58 1.18 1.35; Cu(s) -0.05 -0.25 0.21; Cu(s) -1.33 2.02 0.00; Cu(s) -2.69 -0.32 0.00; Cu(s) -4.01 2.02 0.06"}, "run_times": ["a search for a fragment's poses with the learned potential PET-MAD (76 atoms): 698 s on 16 vCPUs (AMD EPYC).", "relaxations with a learned potential, and not DFT (76 atoms): 23 s on one shared H100.", "rev-vdW-DF2 relaxation of a slab, 6 runs (64 to 76 atoms): 33 to 276 s each on 16 vCPUs (AMD EPYC, Intel Xeon).", "rev-vdW-DF2 single point on a slab, with a search for lower electronic states, 4 runs (64 to 76 atoms): 61 to 1,183 s each on 16 vCPUs (AMD EPYC, Intel Xeon).", "r²SCAN+rVV10 single point on a slab, with a search for lower electronic states, 2 runs (64 to 76 atoms): 156 to 587 s each on 16 vCPUs (AMD EPYC, Intel Xeon).", "optB88-vdW single point on a slab, with a search for lower electronic states, 2 runs (64 to 76 atoms): 51 to 175 s each on 16 vCPUs (AMD EPYC, Intel Xeon).", "RPBE single point on a slab, with a search for lower electronic states, 2 runs (64 to 76 atoms): 42 to 75 s each on 16 vCPUs (AMD EPYC).", "rev-vdW-DF2 force constants of an adsorbate by finite differences in the DFT code, 2 runs (76 atoms): 633 to 706 s each on 16 vCPUs (Intel Xeon)."]}